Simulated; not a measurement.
{"formula": "BaFe(SO4)2", "space_group": "P-1", "property": "lattice thermal conductivity", "of": {"temperature_K": 600}, "method": {"name": "the phonons' Boltzmann equation with three-phonon, four-phonon and isotope scattering but none by spins, and wave-like tunnelling between branches, on forces from r²SCAN+U", "program": "The DFT code, phono3py 4.13 and FourPhonon 1.3, with our own scripts for the force constants", "known_error": "In our tests near 300 K, some in PBEsol, crystals that were too anharmonic for this method or had imaginary modes came out at 0.3 to 4 times the measured value."}, "notes": ["The crystal is taken as perfectly ordered, and any mixing of its elements on one kind of site, as in a solid solution, would usually lower the conductivity, and greatly if their masses differ widely.", "The forces are those of the antiferromagnetic state that was calculated, at 0 K. Heat that the spins carry is left out, and so is their scattering of phonons. That scattering would lower the lattice's part, above all where the spins are disordered. In our test at 300 K, MnF₂, MnO and MnTe, and NiO and Fe₂O₃ with a U, came out at 0.7 to 1.4 times their measured conductivities, but Cr₂O₃ at 3.4 times.", "Wavevectors q are in the reciprocal axes of the conventional cell.", "The remaining notes are on the crystal's structure and ground state.", "In our tests on oxides, the gap in r²SCAN with a U missed measured ones by 0.5 eV on average, and was about as often too wide as too narrow.", "r²SCAN+U can choose the wrong magnetic order, or give one to a crystal that really has none.", "With a U, an order of the d orbitals can distort a crystal far more than it really does."], "caution": "Some of these results are doubtful; see the notes after them.", "structure": {"cell": {"a": 4.974, "b": 4.979, "c": 7.618, "alpha": 89.46, "beta": 89.02, "gamma": 60.33}, "sites": [["Ba", "1a", 0, 0, 0], ["Fe", "1b", 0, 0, 0.5], ["S", "2i", 0.3289, 0.3357, 0.2626], ["O", "2i", 0.0765, 0.6403, 0.321], ["O", "2i", 0.2705, 0.0848, 0.3236], ["O", "2i", 0.3327, 0.3322, 0.0675], ["O", "2i", 0.3678, 0.7191, 0.678]], "relaxed_in": "r²SCAN+U (U = 2.5 eV on Fe)", "starting_structure": "a calculated one, made by putting other elements into a structure from the Materials Project or the Crystallography Open Database and relaxing it with the learned potential PET-OMat"}, "values": {"conductivity_W_per_m_K": null}, "ground_state": {"method": "r²SCAN+U", "program": "dft", "energy_above_hull_meV_per_atom": 17, "magnetic_order": "antiferromagnetic", "kind_of_order_is_decided_in_this_method": false}, "notes_on_the_results": {"notes": ["Those differ slightly, which adds to the error of any difference between the runs, and can by itself fail a check.", "The conductivity isn't settled, since at 600 K the calculated widths of its phonons are on average 9.5% of their frequencies, and we trust this perturbation theory only up to 8%. Without four-phonon scattering, whose calculated rates are unsure once they are so high, the mean width would be 5.0%. The fitted force constants give no imaginary phonon.", "The solution itself came to 1.07 W/(m K), as a mean over directions. That and the figures below may be far off, and count as no values. In our tests, crystals that were too anharmonic mostly came out at 0.4 to 0.9 times their measured conductivities, but CuI at 4 times. The force constants were fitted to the forces in 70 randomly displaced supercells, with Born charges found by perturbation theory with PBEsol+U, on the crystal as relaxed in that, with a U of 3.5 eV on Fe.", "By direction, the solution came to 1.11 W/(m K) along a, 1.10 along b and 0.98 along c, and its principal values are 0.96, 1.11 and 1.12. The lowest lies 21° from c.", "The heat capacity is 2.62 MJ/(m³ K). In displacements as large as classical thermal motion's, the cubic forces are 19% of the harmonic ones. The strongest bonds set that figure, which says little of a loosely held atom. Over all the modes, most of which carry little heat, the phonons' widths are on average 9.5% of their frequencies, and would be 5.0% without four-phonon scattering. Four-phonon collisions make 26% of the scattering of those that carry the heat.", "Half of the heat is carried by phonons below 55 cm⁻¹, and nine tenths below 207, in a spectrum that reaches 1218 and whose widest gap runs from 640 to 995. Half is carried by free paths of over 3.7 nm, in modes that hold 0.91% of the heat capacity. Half is carried by phonons that are faster than 2.4 km/s, and half by those that live longer than 1.4 ps. These medians follow whichever modes still carry the heat, so more scattering can raise them.", "By frequency, in steps of 50 cm⁻¹ from zero, the shares of the heat are 45, 31, 9, 5, 3, 2 and 0%, with 5% above 350. By branch, counted from the lowest at each wavevector, the first 6 carry 23, 23, 24, 4, 4 and 2%, and the other 30 together 19%.", "These are the 8 modes with the largest shares of the heat on this mesh of 847 wavevectors, each with its number of equivalent wavevectors, its frequency, speed and lifetime, and their joint share: branch 3 at q = (0, 0, 1/7), ×2, 29 cm⁻¹, 4.6 km/s, 8.3 ps, 3.1%; branch 3 at q = (1/11, 1/11, 0), ×2, 31 cm⁻¹, 4.5 km/s, 6.0 ps, 2.3%; branch 3 at q = (1/11, 0, 0), ×2, 30 cm⁻¹, 4.2 km/s, 6.7 ps, 2.3%; branch 3 at q = (0, 1/11, 0), ×2, 30 cm⁻¹, 4.3 km/s, 5.9 ps, 2.0%; branch 2 at q = (1/11, 0, 0), ×2, 22 cm⁻¹, 2.9 km/s, 12 ps, 1.8%; branch 2 at q = (0, 1/11, 0), ×2, 20 cm⁻¹, 2.9 km/s, 9.8 ps, 1.6%; branch 1 at q = (1/11, 0, 0), ×2, 20 cm⁻¹, 2.9 km/s, 8.4 ps, 1.3%; branch 1 at q = (1/11, 1/11, 0), ×2, 19 cm⁻¹, 2.8 km/s, 8.4 ps, 1.3%. The modes nearest Γ also stand for the longer waves that the mesh misses, so their shares, and those of the lowest frequencies, depend on the mesh. The four-phonon rates are sampled at random, so the lifetime and share of a mode that is scattered mostly that way can be far off.", "It would be 28% higher without four-phonon scattering, the same with one isotope of each element, and the same by relaxation times, which treat every collision as resisting the flow. Tunnelling between modes gives 45% of it, or 0.48 W/(m K), which is left out of the shares of the heat above. Our own correction for the longest sound waves, which phono3py's mesh samples poorly, gives 7% of the conductivity. In grains of 100 nm, whose walls scatter every phonon, it is 1.01 W/(m K), or 94% as much. That includes 0.48 W/(m K) of tunnelling, which was calculated again with the walls' scattering added to the modes' widths. Of the heat in those grains, tunnelling aside, half is carried below 59 cm⁻¹ and nine tenths below 222, and the lowest three branches carry 68%. With tunnelling, the conductivity within such a grain is 1.05 W/(m K) along a, 1.05 along b and 0.93 along c. Tunnelling isn't calculated again for the mean values without four-phonon scattering and with one isotope of each element, but is held at 0.48 W/(m K).", "By the fitted force constants, the lowest optical mode at Γ is 90 cm⁻¹, with 55% of its kinetic energy on Ba, 22% on O and 18% on Fe; and the lowest mode of the waves that double the cell, at q = (0, 0, 1/2), is 51 cm⁻¹, moving the atoms mostly along b, with 74% of its kinetic energy on Ba and 19% on O. A mode can be low because its atoms are heavy, so these shares needn't show which atom is held most loosely.", "At 600 K its phonons are strongly damped. Heat then also shifts their frequencies, which is left out, and can change the value by a third or more.", "A separate calculation of its harmonic spectrum, by frozen waves, found no imaginary mode at its own wavevectors.", "The remaining notes are on the crystal's structure and ground state.", "The crystal's relaxation began in space group P-3 with 12 atoms in the primitive cell, and didn't keep that symmetry.", "The magnetic order is undecided, since the lowest states are too close to rank with confidence.", "The gap depends on the order: in r²SCAN+U and on the same k-points, another state, with a net moment of 4.0 μB per formula unit, has a gap that is 0.10 eV narrower."]}, "run_times": {"this_property": ["Drawing of randomly displaced supercells: 3 s on 4 vCPUs (AMD EPYC).", "r²SCAN+U single point, with its SCF unconverged, 4 runs (120 atoms, spin-polarised): from 14 min (4 k-points) to 23 min (6 k-points) on 16 vCPUs (AMD EPYC), summing to 67 min.", "r²SCAN+U single point, 4 runs (120 atoms, spin-polarised): from 33 min (4 k-points) to 53 min (6 k-points) on 32 vCPUs (AMD EPYC), summing to 3.0 h.", "r²SCAN+U single point, 6 runs (spin-polarised): from 11 min (72 atoms, 4 k-points) to 45 min (96 atoms, 4 k-points) on 16 vCPUs (AMD EPYC), summing to 3.1 h.", "r²SCAN+U single point, 64 runs (spin-polarised): from 37 s (72 atoms, 4 k-points) to 9.6 min (120 atoms, 6 k-points) on 16 vCPUs (AMD EPYC), summing to 2.4 h.", "PBEsol+U single point, 4 runs (24 atoms, spin-polarised): from 12 s (18 k-points, light settings) to 32 s (32 k-points) on 4 vCPUs (AMD EPYC), summing to 85 s.", "PBEsol+U single point (24 atoms, 128 k-points, spin-polarised): 24 s on 16 vCPUs (AMD EPYC).", "PBEsol+U search for the lowest filling of the orbitals, 2 runs (24 atoms, 8 k-points, spin-polarised, light settings): 13 to 71 s each on 4 vCPUs (AMD EPYC).", "PBEsol+U relaxation (24 atoms, 32 k-points, spin-polarised, 7 steps): 17 s on 16 vCPUs (AMD EPYC).", "PBEsol+U single point with band energies, 2 runs (24 atoms, 128 k-points, spin-polarised): 29 s (bands at 74 k-points) and 44 s (bands at 131 k-points) on 16 vCPUs (AMD EPYC).", "PBEsol+U DFPT permittivity and Born charges with their ground state (24 atoms, 32 k-points, further k-points of its own for the field's response, spin-polarised): 1.8 min on 16 vCPUs (AMD EPYC).", "phono3py and FourPhonon, phonon Boltzmann transport with three-phonon scattering and randomly sampled four-phonon processes, after a fit of force constants to given forces (12 atoms, 847 three-phonon q-points): 12 min on 16 vCPUs (AMD EPYC).", "Together these used 206 vCPU-hours."]}}